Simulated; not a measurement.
{"material": "amorphous SiO₂/largely crystalline HfO₂ with an oxide layer of 75% Th and 25% Mo", "family": "dipole layers between amorphous silica and largely crystalline hafnia", "design": {"dopant": "Mo", "codopant": "Th", "share": 75}, "added_cations_1e14_per_cm2": {"Mo": 1.81, "Th": 5.44}, "method": "Learned potentials made this structure. NEP89 quenched the two films, and PET-MAD relaxed them, and then, with every mass set to 25 u, melted the middle of the stack at 5000 K, held it at 3200 K for 4.5 ps, cooled it to 1400 K in 9 ps and then to 100 K, and relaxed it. r²SCAN at 500 eV (PAW, Γ point, dipole correction) then relaxed it for up to 12 steps, towards 0.12 eV/Å. Atoms tagged 0 stayed where the potentials put them, and those tagged 2 moved as one body. The undoped stacks' and crystalline oxides' values were calculated beforehand in the DFT code, with the same PAW files. A threshold shift is the vacuum step of a blank, which is the same stack with a layer of HfO₂, less this stack's.", "check_against_measurements": "This method missed its check: for six elements, differences between mean shifts were 0.32 V off, where 0.25 was allowed and predicting no change gives 0.44. That supports a large change's direction, and not its size. The other quantities are unchecked. No measured shift was compared for Mo. No measured shift was compared for Th.", "limits": "There is no silicon channel, gate metal or fixed charge, and the layer was put at the interface by hand. The potentials have no explicit long-range electrostatics. PET-MAD's energies favour large dipoles more than r²SCAN's do, so it probably exaggerates differences between layers. The slab's free faces can set its gap. The melt's height is fixed by an assumed volume for each oxide, which the added thickness mostly repeats.", "note": "This is one small glass. Its step scatters from glass to glass by 0.6 to 1.2 V, depending on the layer, so only the mean of many is a prediction. A state's shares are as the DFT code divides it among the atoms, and another division would give other shares.", "zero_of_the_shifts": "The blank only adds HfO₂ to HfO₂, which should shift nothing, yet its vacuum step lies 0.26 ± 0.05 V from that of the stack with no layer, for an unknown cause. So the zero of these shifts is unsure by about that much, and those from the blank were mostly more negative than the measured ones.", "threshold_shift_of_all_cells_V": {"mean": -0.302, "standard_error": 0.068, "cells": 125, "mean_from_the_stack_with_no_layer": -0.033}, "r2SCAN": {"vacuum_step_hafnia_less_silica_eV": -1.208, "slab_gap_eV": 2.719, "highest_filled_state_shares": {"Si": 0.01, "O": 0.95, "Hf": 0.02, "Th": 0.02, "Mo": 0.0}, "lowest_empty_state_shares": {"Si": 0.01, "O": 0.4, "Hf": 0.0, "Th": 0.03, "Mo": 0.56}, "threshold_shift_V": -0.165, "largest_force_left_eV_per_angstrom": 1.149, "dopants": {"Mo": {"effective_coordination_number": 3.96, "oxygen_bond_angstrom": 1.792, "share_of_its_oxygens_on_Si": 0.12, "share_of_its_oxygens_on_Hf": 0.12}, "Th": {"effective_coordination_number": 5.73, "oxygen_bond_angstrom": 2.336, "share_of_its_oxygens_on_Si": 0.42, "share_of_its_oxygens_on_Hf": 0.48}}, "Si_O_Si_bridges": 42, "oxygens_on_one_Si": 12, "O_O_bonds": 0}, "structure_from_the_learned_potentials": {"cell_angstrom": [10.5, 10.5, 30.0], "elements": "Si Si Si O Si O Si O O O O Si Si Si Si O O Si O Si Si O O Si O Si O O Si O O Si O Si O Si Si O Si Si Si O O O O O O O O Si O O O O Si O O O O O O O O O O O O O O O O O O Hf Hf O O O O O O O O O Hf O O O O O O O O Hf O O O Hf O Hf O O Hf O Hf Hf Hf O O O Hf O O Hf Hf O O Hf O O Hf Hf O O O Hf Hf O O Hf Hf O Hf O O O O Hf Hf O O Hf O O Th Mo O O O O O Th O O O O O O Th O Th O O O Mo Th Th O O O", "tags": "10111100011101110101110110100110100001000111000001010100100100000101011121111211211122212221211122121122112222222211222211212111121121211212122111111111111111111111111111", "positions_angstrom": [[2.914, 7.372, 11.211], [4.583, 10.281, 6.171], [5.675, 6.234, 11.128], [10.094, 0.1, 12.044], [6.115, 6.041, 16.204], [8.43, 3.728, 10.112], [7.96, 3.932, 8.557], [3.571, 0.845, 5.413], [2.392, 4.998, 7.675], [0.092, 2.693, 11.623], [5.885, 6.949, 9.698], [8.611, 6.242, 11.931], [2.43, 1.911, 5.93], [0.502, 1.351, 12.479], [4.827, 3.155, 10.502], [3.205, 0.753, 9.999], [4.439, 0.126, 7.774], [0.585, 7.307, 13.454], [9.932, 1.533, 7.429], [9.072, 3.345, 11.574], [9.15, 10.056, 10.868], [2.7, 8.946, 10.94], [4.771, 2.489, 8.952], [3.116, 10.456, 11.415], [8.192, 2.336, 12.434], [3.667, 1.329, 8.576], [3.049, 6.491, 9.852], [2.744, 3.464, 5.502], [8.448, 7.494, 6.728], [7.366, 4.951, 16.2], [2.044, 0.858, 12.249], [3.612, 7.319, 6.458], [5.766, 2.077, 11.172], [7.721, 10.218, 5.99], [0.664, 5.128, 5.809], [2.115, 6.365, 8.507], [6.062, 6.389, 8.197], [4.771, 5.21, 16.717], [2.249, 4.91, 6.05], [8.604, 1.15, 8.283], [9.87, 1.815, 5.826], [3.878, 5.244, 13.889], [7.694, 9.802, 11.482], [8.844, 6.512, 10.341], [9.361, 3.34, 5.488], [0.924, 1.578, 5.361], [7.606, 2.42, 8.098], [9.434, 7.773, 8.006], [8.337, 8.736, 5.688], [9.874, 7.407, 9.483], [4.711, 6.505, 7.336], [5.395, 4.678, 10.722], [7.852, 10.403, 7.602], [6.05, 1.152, 17.345], [9.651, 4.77, 6.232], [9.295, 4.494, 7.804], [10.004, 8.813, 10.25], [6.132, 10.405, 5.644], [3.072, 6.178, 5.402], [9.105, 4.768, 12.36], [4.128, 8.732, 5.872], [7.008, 7.414, 7.422], [8.808, 6.131, 5.898], [6.715, 4.896, 8.186], [2.352, 7.602, 7.468], [5.875, 6.956, 14.907], [8.712, 0.802, 5.246], [9.572, 7.208, 12.812], [2.51, 1.845, 7.557], [9.036, 0.764, 9.769], [6.978, 6.39, 12.092], [0.687, 6.503, 9.244], [8.629, 1.588, 24.68], [0.37, 8.349, 19.066], [3.115, 9.442, 17.225], [1.936, 0.584, 17.721], [6.131, 9.91, 14.507], [8.599, 3.339, 22.726], [4.541, 3.143, 19.155], [0.298, 1.492, 14.081], [0.944, 8.574, 24.754], [4.389, 10.205, 12.406], [4.471, 5.183, 20.969], [9.636, 6.713, 19.037], [4.753, 5.077, 23.21], [8.632, 8.581, 24.69], [8.596, 10.328, 22.734], [7.315, 4.96, 20.697], [5.873, 3.33, 22.914], [3.383, 1.581, 24.692], [8.602, 6.839, 22.725], [4.545, 1.463, 21.054], [0.629, 6.833, 22.925], [3.085, 3.256, 20.543], [5.209, 9.201, 16.753], [9.828, 5.011, 21.045], [3.384, 8.572, 24.68], [7.343, 6.83, 24.306], [9.808, 1.62, 20.992], [10.009, 5.085, 23.212], [6.798, 7.389, 20.017], [4.271, 7.156, 18.959], [7.337, 3.334, 24.306], [3.35, 6.81, 22.732], [8.465, 6.68, 20.682], [3.246, 10.273, 20.685], [10.009, 8.58, 23.223], [3.343, 10.334, 22.735], [3.344, 3.321, 22.726], [3.382, 5.068, 24.686], [10.009, 1.582, 23.218], [0.942, 1.583, 24.749], [0.939, 5.082, 24.744], [7.34, 10.332, 24.314], [5.784, 8.517, 18.715], [0.337, 4.849, 17.098], [0.621, 3.332, 22.928], [2.094, 10.328, 24.324], [6.193, 8.578, 24.738], [0.622, 10.33, 22.94], [8.428, 3.28, 20.566], [3.097, 6.863, 20.569], [6.188, 5.081, 24.736], [2.015, 1.41, 20.483], [8.629, 5.089, 24.677], [0.583, 5.028, 19.309], [5.874, 1.539, 19.373], [8.186, 9.72, 16.666], [6.972, 10.09, 19.422], [2.092, 6.824, 24.317], [8.609, 10.455, 20.597], [4.278, 10.156, 18.936], [4.752, 1.582, 23.216], [9.492, 8.561, 21.001], [6.19, 1.587, 24.739], [1.795, 3.389, 18.915], [4.394, 8.573, 21.144], [4.76, 8.576, 23.214], [0.654, 1.609, 18.876], [5.868, 10.331, 22.93], [10.041, 10.298, 19.127], [2.093, 3.328, 24.315], [5.875, 6.826, 22.915], [2.009, 5.036, 20.813], [2.364, 5.495, 16.03], [6.831, 0.124, 16.103], [6.514, 6.949, 17.529], [3.189, 7.551, 16.023], [1.717, 6.673, 18.922], [2.915, 10.112, 15.405], [10.126, 1.72, 16.978], [4.407, 8.456, 14.327], [4.952, 2.606, 13.879], [7.274, 1.62, 20.841], [0.722, 8.762, 14.139], [1.759, 7.012, 12.291], [9.717, 3.377, 18.976], [1.096, 8.746, 17.271], [0.545, 10.46, 15.603], [2.302, 3.305, 14.557], [6.615, 0.875, 12.701], [4.422, 7.06, 11.9], [1.886, 8.757, 20.358], [3.478, 3.314, 11.524], [3.601, 3.579, 13.41], [9.002, 3.58, 16.723], [5.734, 5.142, 19.043], [0.929, 6.159, 14.557], [7.585, 1.452, 15.182], [7.176, 3.143, 18.788]]}, "structure_after_r2SCAN": {"cell_angstrom": [10.5, 10.5, 30.0], "elements": "Si Si Si O Si O Si O O O O Si Si Si Si O O Si O Si Si O O Si O Si O O Si O O Si O Si O Si Si O Si Si Si O O O O O O O O Si O O O O Si O O O O O O O O O O O O O O O O O O Hf Hf O O O O O O O O O Hf O O O O O O O O Hf O O O Hf O Hf O O Hf O Hf Hf Hf O O O Hf O O Hf Hf O O Hf O O Hf Hf O O O Hf Hf O O Hf Hf O Hf O O O O Hf Hf O O Hf O O Th Mo O O O O O Th O O O O O O Th O Th O O O Mo Th Th O O O", "tags": "10111100011101110101110110100110100001000111000001010100100100000101011121111211211122212221211122121122112222222211222211212111121121211212122111111111111111111111111111", "positions_angstrom": [[2.949, 7.31, 11.231], [4.583, 10.281, 6.171], [5.741, 6.11, 11.06], [10.03, 0.075, 12.052], [6.589, 4.543, 15.949], [8.405, 3.723, 10.114], [7.96, 3.932, 8.557], [3.571, 0.845, 5.413], [2.392, 4.998, 7.675], [0.092, 2.684, 11.507], [5.899, 6.92, 9.697], [8.675, 6.232, 11.957], [2.43, 1.911, 5.93], [0.399, 1.372, 12.418], [5.111, 2.962, 10.501], [3.071, 0.707, 9.938], [4.439, 0.126, 7.774], [0.735, 7.06, 13.453], [9.932, 1.533, 7.429], [9.036, 3.295, 11.565], [9.219, 9.98, 10.782], [2.844, 8.914, 11.162], [4.771, 2.489, 8.952], [3.144, 10.508, 11.399], [8.311, 2.249, 12.53], [3.667, 1.329, 8.576], [3.082, 6.544, 9.808], [2.744, 3.464, 5.502], [8.448, 7.494, 6.728], [7.74, 3.397, 16.027], [1.95, 0.746, 12.314], [3.612, 7.319, 6.458], [6.21, 1.962, 10.985], [7.721, 10.218, 5.99], [0.664, 5.128, 5.809], [2.115, 6.365, 8.507], [6.062, 6.389, 8.197], [5.158, 3.866, 16.37], [2.249, 4.91, 6.05], [8.604, 1.15, 8.283], [9.87, 1.815, 5.826], [3.903, 4.896, 13.738], [7.748, 9.596, 11.28], [8.874, 6.545, 10.372], [9.361, 3.34, 5.488], [0.924, 1.578, 5.361], [7.606, 2.42, 8.098], [9.434, 7.773, 8.006], [8.337, 8.736, 5.688], [9.915, 7.388, 9.469], [4.711, 6.505, 7.336], [5.508, 4.554, 10.728], [7.852, 10.403, 7.602], [6.177, -0.157, 17.023], [9.651, 4.77, 6.232], [9.295, 4.494, 7.804], [10.179, 8.797, 10.207], [6.132, 10.405, 5.644], [3.072, 6.178, 5.402], [9.067, 4.724, 12.335], [4.128, 8.732, 5.872], [7.008, 7.414, 7.422], [8.808, 6.131, 5.898], [6.715, 4.896, 8.186], [2.352, 7.602, 7.468], [6.606, 5.465, 14.652], [8.712, 0.802, 5.246], [9.662, 7.127, 12.879], [2.51, 1.845, 7.557], [9.099, 0.738, 9.744], [6.998, 6.421, 12.074], [0.68, 6.431, 9.219], [8.986, 0.003, 24.309], [0.819, 6.886, 18.713], [3.647, 8.227, 16.834], [2.42, -0.696, 17.245], [6.604, 9.033, 14.088], [8.955, 1.754, 22.355], [4.796, 1.562, 18.8], [0.275, 1.592, 14.023], [1.301, 6.989, 24.382], [4.492, 10.651, 12.236], [4.821, 3.57, 20.611], [10.103, 5.252, 18.694], [5.11, 3.492, 22.839], [8.989, 6.996, 24.318], [8.953, 8.743, 22.363], [7.712, 3.493, 20.211], [6.23, 1.745, 22.542], [3.74, -0.004, 24.321], [8.958, 5.254, 22.353], [4.862, -0.124, 20.721], [0.985, 5.248, 22.553], [3.383, 1.68, 20.185], [5.924, 7.868, 16.399], [10.192, 3.423, 20.664], [3.741, 6.987, 24.309], [7.699, 5.245, 23.935], [10.179, 0.061, 20.549], [10.366, 3.5, 22.84], [7.298, 6.115, 19.798], [4.752, 5.547, 18.668], [7.694, 1.749, 23.935], [3.706, 5.225, 22.361], [8.874, 5.174, 20.311], [3.577, 8.681, 20.351], [10.366, 6.995, 22.852], [3.7, 8.748, 22.364], [3.701, 1.736, 22.355], [3.739, 3.483, 24.315], [10.366, -0.003, 22.847], [1.299, -0.002, 24.377], [1.296, 3.498, 24.373], [7.697, 8.747, 23.943], [6.235, 6.97, 18.388], [0.711, 3.492, 16.71], [0.978, 1.747, 22.556], [2.45, 8.743, 23.952], [6.55, 6.993, 24.367], [0.979, 8.745, 22.569], [8.746, 1.737, 20.185], [3.512, 5.263, 20.216], [6.545, 3.496, 24.364], [2.351, -0.225, 20.032], [8.986, 3.504, 24.306], [0.898, 3.463, 18.911], [6.219, -0.039, 19.108], [8.55, 8.684, 16.418], [7.357, 8.649, 18.995], [2.449, 5.239, 23.946], [8.969, 8.892, 20.222], [4.663, 8.58, 18.612], [5.109, -0.003, 22.845], [9.921, 7.04, 20.679], [6.547, 0.002, 24.368], [2.068, 1.812, 18.605], [4.75, 7.0, 20.793], [5.117, 6.991, 22.842], [0.907, 0.111, 18.482], [6.225, 8.746, 22.558], [10.426, 8.736, 18.707], [2.45, 1.743, 23.944], [6.231, 5.242, 22.544], [2.339, 3.5, 20.429], [2.396, 4.876, 15.974], [7.214, -0.99, 15.817], [6.994, 5.443, 17.285], [3.914, 6.479, 15.806], [2.16, 5.033, 18.462], [3.777, 9.062, 15.032], [10.787, 0.344, 16.45], [5.296, 7.144, 14.228], [5.639, 2.582, 13.788], [7.653, 0.028, 20.591], [1.106, 8.538, 14.034], [1.75, 6.746, 12.155], [10.007, 1.809, 18.524], [1.87, 7.176, 17.068], [1.921, 10.335, 14.912], [2.862, 2.446, 14.548], [6.765, 0.602, 12.646], [4.464, 6.851, 11.848], [2.254, 7.11, 20.097], [3.8, 2.905, 11.568], [4.038, 3.16, 13.408], [9.487, 2.136, 15.991], [6.046, 3.48, 18.618], [1.012, 5.872, 14.509], [7.921, 0.55, 15.05], [7.397, 1.543, 18.614]]}, "run_times": ["melt and quench of 2 cells with the learned potential PET-MAD, 64 runs (170 atoms): 2,316 to 6,025 s each on 4 vCPUs (AMD EPYC, Intel Xeon).", "r²SCAN relaxation, 127 runs (170 atoms): 137 to 1,621 s each on 16 vCPUs (AMD EPYC, Intel Xeon).", "HSE06 single point, 4 runs (170 atoms): 528 to 2,302 s each on 16 vCPUs (AMD EPYC, Intel Xeon)."]}